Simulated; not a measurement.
{"formula": "MnSc2VO6", "space_group": "P1", "property": "piezoelectric response", "method": {"name": "r²SCAN+U (U = 1.7 eV on Mn and 1 eV on V), from the Berry phases and stresses of strained cells, the Born charges and the vibrations at Γ, at 0 K, with those charges from Berry phases, and with the electronic permittivity in HSE06, in its magnetic order", "program": "dft", "known_error": "In our tests of r²SCAN on three crystals like wurtzite, d₃₃ was 2 to 20% from the measured one, and a soft crystal's coefficients, or those whose electrons' and atoms' parts largely cancel, can be much further off; none of those tests was on a magnet."}, "notes": ["Perturbation theory here doesn't take r²SCAN with spin, so the electronic permittivity, on which k² and g rest in part, is HSE06's. In our tests HSE06's electronic permittivity was 5% below the measured one in MnO, and 7 to 25% below PBEsol+U's in four oxides.", "The coefficients are the independent ones of one domain, in Voigt's notation, with x along a and y in the plane of a and b. e is for a held strain, and d for a free crystal. Both change sign in the inverted crystal.", "The remaining notes are on the crystal's structure and ground state.", "In our tests on oxides, the gap in r²SCAN with a U missed measured ones by 0.5 eV on average, and was about as often too wide as too narrow.", "r²SCAN+U can choose the wrong magnetic order, or give one to a crystal that really has none."], "values": {"largest_longitudinal_e_C_per_m2": 1.73, "largest_longitudinal_d_pC_per_N": 8.3, "largest_shear_d_pC_per_N": 11.7, "size_of_hydrostatic_d_pC_per_N": 7.1, "largest_longitudinal_g_mV_m_per_N": 36.7, "largest_thickness_coupling_k2_percent": 5.8, "largest_shear_thickness_coupling_k2_percent": 3.8, "largest_clamped_film_e31f_C_per_m2": 0.9, "largest_harvesting_figure_GPa": 4.0, "e_C_per_m2": {"e11": 0.32, "e12": 0.83, "e13": 0.45, "e14": 0.25, "e15": 0.61, "e16": -0.2, "e21": -0.17, "e22": 0.13, "e23": -0.09, "e24": 0.23, "e25": -0.11, "e26": 0.18, "e31": 0.85, "e32": 0.78, "e33": 1.19, "e34": 0.12, "e35": 0.36, "e36": -0.23}, "d_pC_per_N": {"d11": -0.8, "d12": 3.2, "d13": 1.2, "d14": 4.3, "d15": 9.7, "d16": -4.3, "d21": -1.4, "d22": 1.5, "d23": -0.5, "d24": 3.5, "d25": -2.2, "d26": 2.6, "d31": 1.1, "d32": 0.7, "d33": 4.4, "d34": 1.9, "d35": 6.5, "d36": -4.2}}, "structure": {"cell": {"a": 5.204, "b": 5.241, "c": 5.567, "alpha": 61.95, "beta": 62.65, "gamma": 60.47}, "sites": [["Mn", "1a", 0, 0, 0], ["Sc", "1a", 0.2139, 0.2097, 0.3533], ["Sc", "1a", 0.7119, 0.7239, 0.8461], ["V", "1a", 0.5074, 0.5161, 0.4639], ["O", "1a", 0.1297, 0.788, 0.6538], ["O", "1a", 0.3194, 0.6021, 0.1805], ["O", "1a", 0.4046, 0.1402, 0.659], ["O", "1a", 0.5982, 0.9034, 0.1695], ["O", "1a", 0.7659, 0.4277, 0.6476], ["O", "1a", 0.8923, 0.3235, 0.1731]], "relaxed_in": "r²SCAN+U (U = 1.7 eV on Mn and 1 eV on V)", "starting_structure": "a calculated one from the Alexandria database"}, "ground_state": {"method": "r²SCAN+U", "program": "dft", "energy_above_hull_meV_per_atom": 46, "magnetic_order": "antiferromagnetic"}, "notes_on_the_results": {"notes": ["Elastic constants, with the atoms free and no field: C₁₁ = 311, C₁₂ = 154, C₁₃ = 109, C₂₂ = 283, C₂₃ = 106, C₃₃ = 242, C₄₄ = 72.7, C₅₅ = 69.2 and C₆₆ = 78.0 GPa, among others.", "The longitudinal e is largest in size along (x, y, z) = (0.61, −0.11, 0.79), at +1.73 C/m². Of that, 0.00 comes from the electrons with the atoms held, and +1.73 from the atoms' shifts.", "A plate's most nearly longitudinal thickness vibration has a coupling k² of up to 5.8%, with the plate's normal along (x, y, z) = (0.57, −0.17, 0.80). Along it, the static permittivity with the cell held is 23.7, and the stiffness against stretching is 232 GPa. A shear thickness vibration's k² is up to 3.8%, with the normal along (x, y, z) = (0.98, −0.11, 0.16). Its motion is along (x, y, z) = (−0.10, −0.53, 0.84), with an e of 0.72 C/m² in size and a stiffness at zero field of 65.1 GPa. The static permittivity along that normal is 22.5.", "In a film that its substrate holds in the plane, the transverse coefficient e₃₁,f, which is the charge on its faces for a stretch in the plane, is up to 0.90 C/m² in size, with the film's normal along (x, y, z) = (0.94, 0.31, 0.12). With that normal, e₃₁,f is +0.90 C/m² for a stretch along (x, y, z) = (−0.33, 0.93, 0.17), against +0.25 for one across that. Of the +0.90, +0.08 comes from the electrons with the atoms held, and +0.82 from the atoms' shifts, to which the vibration at 201 cm⁻¹ (47% O, 35% Mn and 13% Sc, by kinetic energy) gives +0.47. The harvesting figure e₃₁,f²/ε is up to 4.0 GPa, with the normal along (x, y, z) = (0.95, 0.30, 0.04), where the film's relative permittivity is 22.5.", "In size, the largest longitudinal d is 8.3 pC/N, along (x, y, z) = (0.62, −0.19, 0.76). The largest voltage coefficient g of a plate with electrodes on its faces, which is d over the free crystal's permittivity, both along its normal, is 36.7 mV m/N, along (x, y, z) = (0.61, −0.27, 0.74). The largest shear coefficient of any cut is 11.7 pC/N in size, with the field along (x, y, z) = (0.96, 0.11, 0.24), and the shear in a plane that contains the field. The hydrostatic coefficient, which is the polarisation that an equal pressure on all sides gives, is 7.1 pC/N in size.", "For comparison, the crystal was relaxed again and calculated wholly in PBEsol, with a U of 3.9 eV on Mn and 2.4 eV on V. Its volume there is 0.7% smaller. Its gap on the k-mesh is then 1.31 eV. That gives a largest longitudinal e of 1.63 C/m² and d of 7.9 pC/N. That relaxation, and any run in PBEsol with phonons or Berry phases, count in this record's times, but not in its values."]}, "run_times": {"this_property": ["r²SCAN+U finite-difference Γ-point phonons with their ground state (20 atoms, 96 k-points, spin-polarised): 31 min on 16 vCPUs (Intel Xeon).", "r²SCAN+U single point with Berry-phase polarisation, 74 runs (20 atoms, spin-polarised): from 44 s (210 k-points) to 3.0 min (245 k-points) on 16 vCPUs, summing to 2.1 h.", "HSE06 single point (20 atoms, 36 k-points, spin-polarised): 11 min on 16 vCPUs (Intel Xeon).", "HSE06 DFPT permittivity and Born charges with their ground state (20 atoms, 36 k-points, further k-points of its own for the field's response, spin-polarised): 13 min on 32 vCPUs (Intel Xeon).", "PBEsol+U single point, 4 runs (20 atoms, spin-polarised): from 11 s (24 k-points, light settings) to 24 s (48 k-points) on 4 vCPUs (AMD EPYC), summing to 76 s.", "PBEsol+U single point (20 atoms, 168 k-points, spin-polarised): 26 s on 16 vCPUs (AMD EPYC).", "PBEsol+U search for the lowest filling of the orbitals, 2 runs (20 atoms, 12 k-points, spin-polarised, light settings): 9 to 40 s each on 4 vCPUs (AMD EPYC).", "PBEsol+U relaxation (20 atoms, 48 k-points, spin-polarised, 7 steps): 19 s on 16 vCPUs (AMD EPYC).", "PBEsol+U single point with band energies, 3 runs (20 atoms, 168 k-points, spin-polarised): from 21 s (bands at 15 k-points) to 41 s (bands at 156 k-points) on 16 vCPUs (AMD EPYC), summing to 92 s.", "PBEsol+U DFPT Γ-point phonons, permittivity and Born charges with their ground state (20 atoms, 96 k-points, further k-points of its own for the field's response, spin-polarised): 5.5 min on 16 vCPUs (Intel Xeon).", "PBEsol+U single point with Berry-phase polarisation, 13 runs (20 atoms, 210 k-points, spin-polarised): 26 to 90 s each on 16 vCPUs (Intel Xeon), summing to 10 min.", "Together these used 56 vCPU-hours."]}}